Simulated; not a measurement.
{"molecule": "MoCl4(thf)2", "what": "The cross section and rate for the ionisation of tetrachlorobis(tetrahydrofuran)molybdenum by electrons, with its polarisability, in the gas", "formula": "C8H16Cl4MoO2", "ligands": {"thf": "tetrahydrofuran"}, "about": "Each species is calculated as one molecule in vacuum, in its lowest form found. Molecules are chosen to fill series, and some have never been made.", "series": ["The ions of MoCl4L2 (L neutral), in the gas"], "method": {"structure": "The lowest form found of the neutral, a triplet, from starts that the learned potential OrbMol-v2 proposed. It was relaxed in ωB97X-D3(BJ), in PySCF.", "cross_section": "The binary-encounter-Bethe (BEB) model of Kim and Rudd (Phys. Rev. A 50, 3954), a formula with no fitted constant, on the binding and kinetic energies of Hartree–Fock orbitals from PySCF 2.15.1. Those are in def2-TZVP. The level with the largest share (81%) of the orbital that ωB97X-D3(BJ)'s ion lacks is moved to ωB97M-V's vertical ionisation energy, as is any that lies above that, and the others keep Hartree–Fock's energies, which are often too deep. The rates depend strongly on those levels, so they're rougher than the peak. It's the total over all the ions that a collision gives, but leaves out excitation followed by autoionisation. Orbitals of like energies are listed together. Atoms beyond Ne have that basis uncontracted, and SBKJC core potentials, after Huo and Kim (Chem. Phys. Lett. 319, 576). Ionisation from those cores is left out.", "on_G₀W₀'s_levels": "The same sum, on ωB97X-D3(BJ)'s orbitals in that basis, with their binding energies from PySCF's G₀W₀ (density-fitted, by analytic continuation), and with no level moved. Each estimates a band of the photoelectron spectrum, without spin–orbit coupling, though beyond about 20 eV a real band often breaks up into satellites. Levels that DFT puts deeper than 40 eV only keep DFT's energies, and are marked so. A level's make-up is Löwdin's, in the free atoms' orbitals. Each spin has levels of its own, which only roughly stand for the ion's multiplets.", "dipole_and_polarisability": "ωB97M-V without its VV10 term, in PySCF, with all electrons in x2c-TZVPPall and diffuse functions. The polarisability is the electronic part alone, from the dipole in small static fields."}, "checks_against_measurements": ["On 1 measured peak cross section of a transition metal's compound, BEB on Hartree–Fock's levels is off by 0.30 Å² (2.0%), but that is too few to judge. BEB on G₀W₀'s levels is off by 9.7%.", "The rates, and the cross sections away from the peak, aren't checked.", "On 23 measured first photoelectron bands of transition metals' compounds (mostly closed shells), G₀W₀ is off by a mean of 0.25 eV (2.6%) and at most 0.7 eV, which passes the limit of 5% that was set beforehand. Their deeper levels aren't checked.", "On 16 measured polarisabilities (of hydrides, halides, three metallocenes and OsO4), ωB97M-V is off by a mean of 0.31 Å³ (3.6%), which passes the limit of 6% that was set beforehand, as do its trends. It had no case like this one, so this counts as unchecked."], "doubts": ["Some of these results are doubtful; see the notes after them."], "vertical_ionisation_energy_eV": {"ωB97M-V": 7.79, "PBE0-D3(BJ)": 7.42, "r²SCAN-D4": 7.04, "B2GP-PLYP-D3(BJ)": 7.25}, "Hartree–Fock_orbitals_[binding_eV,kinetic_eV,electrons]": [[10.3, 25.5, 1], [10.5, 35.7, 1], [10.5, 41.3, 1, "moved to the ionisation energy"], [10.6, 25.7, 1], [11.0, 24.9, 5], [11.2, 24.5, 1], [11.7, 24.8, 4], [11.9, 27.5, 1], [12.2, 30.3, 2], [12.3, 24.4, 2], [12.9, 21.9, 1], [13.3, 43.3, 4], [13.8, 29.7, 5], [13.9, 46.1, 1], [14.0, 25.6, 1], [14.2, 31.1, 3], [14.2, 37.0, 2], [14.4, 28.0, 1], [14.6, 34.4, 3], [15.0, 39.9, 1], [15.3, 47.0, 2], [15.6, 40.6, 1], [16.1, 41.7, 2], [16.5, 38.1, 4], [17.0, 27.2, 4], [17.6, 43.8, 4], [19.9, 33.7, 4], [19.9, 38.0, 2], [20.5, 39.0, 2], [23.0, 37.7, 4], [23.3, 42.3, 4], [27.6, 21.3, 2], [27.9, 15.5, 4], [28.2, 40.2, 2], [28.3, 34.7, 2], [28.4, 14.3, 2], [29.9, 40.3, 4], [39.3, 67.9, 4], [50.8, 50.8, 1], [52.0, 50.8, 2], [55.6, 50.6, 3], [83.7, 33.4, 1], [86.8, 33.1, 1], [307.0, 436.0, 16], [561.7, 794.4, 4]], "BEB_cross_section_Å²": {"8 eV": 0.0204, "10 eV": 0.228, "12 eV": 1.12, "15 eV": 4.95, "20 eV": 13.2, "30 eV": 25.7, "50 eV": 36.4, "70 eV": 38.9, "100 eV": 38.0, "200 eV": 30.4, "500 eV": 17.9, "1000 eV": 10.9}, "its_peak": {"eV": 76, "Å²": 38.9}, "BEB_rate_coefficient_for_Maxwellian_electrons_m³_per_s": {"kT = 2 eV": {"value": 8.3e-16, "with_the_methods'_highest_and_lowest_ionisation_energies": [8.3e-16, 9.8e-16]}, "kT = 3 eV": {"value": 7e-15, "with_the_methods'_highest_and_lowest_ionisation_energies": [7e-15, 7.5e-15]}, "kT = 5 eV": {"value": 4.7e-14, "with_the_methods'_highest_and_lowest_ionisation_energies": [4.7e-14, 4.9e-14]}, "kT = 10 eV": {"value": 2.6e-13, "with_the_methods'_highest_and_lowest_ionisation_energies": [2.6e-13, 2.6e-13]}}, "on_G₀W₀'s_levels": {"G₀W₀_levels_[binding_eV,kinetic_eV,electrons,make-up]": [[7.9, 48.7, 1, "50% Cl 3p, 49% Mo 4d"], [8.3, 45.7, 1, "54% Cl 3p, 42% Mo 4d"], [9.3, 25.8, 1, "100% Cl 3p"], [9.6, 25.9, 1, "100% Cl 3p"], [10.0, 25.0, 4, "98% Cl 3p"], [10.1, 25.2, 2, "97% Cl 3p"], [10.6, 25.4, 3, "89% Cl 3p"], [10.6, 33.4, 2, "73% Cl 3p"], [10.8, 39.0, 2, "57% Cl 3p, 26% O 2p"], [11.1, 24.7, 2, "96% Cl 3p"], [11.3, 39.2, 1, "44% Mo 4d, 38% Cl 3p"], [11.7, 23.4, 1, "73% Cl 3p"], [11.8, 38.1, 2, "40% Cl 3p, 28% O 2p"], [11.9, 43.8, 1, "30% O 2p, 25% C 2p"], [12.0, 41.7, 1, "25% C 2p, 24% O 2p"], [12.5, 30.1, 2, "63% Cl 3p, 31% Mo 4d"], [12.7, 26.3, 2, "68% Cl 3p"], [12.7, 31.4, 2, "43% C 2p, 26% H 1s"], [13.0, 30.7, 4, "50% C 2p, 34% H 1s"], [13.1, 39.9, 2, "76% C 2p"], [13.4, 34.8, 3, "70% C 2p"], [13.5, 34.5, 2, "66% C 2p, 20% H 1s"], [13.9, 48.4, 2, "43% C 2p, 38% O 2p"], [14.6, 43.9, 2, "50% C 2p, 24% O 2p"], [15.2, 37.5, 4, "46% C 2p, 26% H 1s"], [15.8, 27.7, 4, "66% C 2p, 30% H 1s"], [15.9, 44.4, 4, "36% C 2p, 35% O 2p"], [17.9, 31.1, 4, "55% C 2p, 22% O 2p"], [17.9, 37.4, 2, "40% C 2p, 30% O 2p"], [18.3, 38.6, 1, "33% C 2p, 33% O 2p"], [18.3, 38.6, 1, "33% O 2p, 33% C 2p"], [20.6, 39.1, 4, "32% C 2p, 28% C 2s"], [20.7, 43.5, 4, "34% C 2s, 26% H 1s"], [23.1, 15.7, 4, "93% Cl 3s"], [23.1, 19.4, 2, "88% Cl 3s"], [23.6, 14.4, 2, "80% Cl 3s"], [24.6, 38.2, 2, "46% C 2s"], [24.7, 41.7, 2, "52% C 2s, 20% H 1s"], [25.9, 41.9, 4, "54% C 2s"], [33.1, 67.8, 4, "60% O 2s"], [46.2, 50.5, 2, "98% Mo 4p", "DFT's"], [46.9, 50.5, 1, "97% Mo 4p", "DFT's"], [48.1, 50.4, 3, "98% Mo 4p", "DFT's"], [74.5, 33.4, 2, "98% Mo 4s", "DFT's"], [281.0, 435.5, 16, "99% C 1s", "DFT's"], [525.3, 793.8, 4, "100% O 1s", "DFT's"]], "BEB_cross_section_Å²": {"8 eV": 0.00809, "10 eV": 0.43, "12 eV": 2.72, "15 eV": 8.47, "20 eV": 18.7, "30 eV": 33.1, "50 eV": 44.3, "70 eV": 46.4, "100 eV": 44.8, "200 eV": 35.2, "500 eV": 20.5, "1000 eV": 12.3}, "its_peak": {"eV": 71, "Å²": 46.4}, "BEB_rate_coefficient_for_Maxwellian_electrons_m³_per_s": {"kT = 2 eV": 1.5e-15, "kT = 3 eV": 1.1e-14, "kT = 5 eV": 6.9e-14, "kT = 10 eV": 3.4e-13}, "agreement": "Its first level, at 7.90 eV, is 2% above ωB97M-V's vertical ionisation energy without its spin–orbit shift. Its peak is 19% above that on Hartree–Fock's levels, and its rate at kT = 3 eV is 62% above theirs."}, "in_ωB97M-V": {"dipole_moment_D": 0.01, "mean_polarisability_Å³": 30.7}, "atoms_in_ωB97X-D3(BJ)_Å": "Mo 0.000 0.000 0.000; Cl -2.015 1.181 -0.254; Cl -1.217 -1.869 0.727; Cl 1.214 1.871 -0.726; Cl 2.014 -1.181 0.256; C 0.724 0.761 4.208; C -0.130 1.983 3.855; C 0.003 2.059 2.344; O 0.143 0.660 1.936; C 0.398 -0.210 3.086; H 1.795 1.020 4.192; H 0.487 0.335 5.193; H -1.181 1.815 4.140; H 0.215 2.907 4.339; H -0.868 2.461 1.812; H 0.912 2.578 2.008; H -0.523 -0.786 3.256; H 1.209 -0.890 2.797; C -0.722 -0.765 -4.207; C 0.130 -1.987 -3.853; C -0.002 -2.061 -2.341; O -0.141 -0.660 -1.936; C -0.395 0.207 -3.088; H -1.793 -1.023 -4.191; H -0.484 -0.342 -5.193; H 1.181 -1.822 -4.138; H -0.216 -2.913 -4.334; H 0.868 -2.462 -1.808; H -0.912 -2.578 -2.004; H -1.205 0.889 -2.800; H 0.527 0.781 -3.258", "notes_on_the_results": {"doubts": ["ωB97M-V lies 0.37 eV outside the other functionals' range for the vertical ionisation energy, so the main value is unsure. In smaller compounds of transition metals where it did so, CCSD(T) usually lay towards the others."]}, "run_times": ["ωB97X-D3(BJ) relaxations of a neutral species, with its vibrations, and its single points in four functionals and with spin–orbit coupling, and its ions at that structure, its Hartree–Fock orbitals and its dipole in small fields, in PySCF (31 atoms): 10,202 s on 32 vCPUs (AMD EPYC).", "ωB97X-D3(BJ) single points of a neutral and its cation, with the neutral's Hartree–Fock orbitals and G0W0 levels, in PySCF (31 atoms): 2,583 s on 32 vCPUs (AMD EPYC)."]}